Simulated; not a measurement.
{"formula": "YAg2ScS4", "space_group": "P2/m", "property": "spin–orbit splittings at the band edges", "method": {"name": "r²SCAN with spin–orbit coupling", "program": "dft", "known_error": "In our tests on 11 semiconductors with no atom heavier than tellurium, r²SCAN's split-off energies were typically 5% under the measured ones (in Carrier and Wei, arXiv:cond-mat/0403409), while its gaps are usually too narrow, and its spin splittings have had only one test against measurement (Sakano et al., arXiv:1205.3005)."}, "notes": ["The bands, and so the gap, were made self-consistent with spin–orbit coupling, with no atom moved.", "The crystal has an inversion, which with time reversal keeps every level twofold, so no band's spins are split.", "Coordinates of k are in the reciprocal axes of the conventional cell.", "The remaining notes are on the crystal's structure and ground state.", "r²SCAN puts Cu's and Ag's filled d levels too high, so such a compound's gap is typically 0.6 to 1.1 eV too narrow, and can close."], "structure": {"cell": {"a": 6.747, "b": 3.89, "c": 6.716, "beta": 111.45}, "sites": [["Ag", "1a", 0, 0, 0], ["Ag", "1e", 0.5, 0.5, 0], ["Y", "1f", 0, 0.5, 0.5], ["Sc", "1g", 0.5, 0, 0.5], ["S", "2m", 0.2641, 0, 0.7333], ["S", "2n", 0.2598, 0.5, 0.269]], "relaxed_in": "r²SCAN", "starting_structure": "a calculated one from the Alexandria database"}, "values": {"r²SCAN_gap_without_the_coupling_eV": 1.76, "r²SCAN_gap_with_the_coupling_eV": 1.75, "valence_top_at": "zone-boundary point k = (0, 0, 0.5)", "conduction_bottom_at": "zone-boundary point k = (0.5, 0.5, 0)", "valence_spin_splitting_meV": 0, "valence_spin_splitting_coefficient_α_eV_Å": 0, "conduction_spin_splitting_meV": 0, "conduction_spin_splitting_coefficient_α_eV_Å": 0}, "ground_state": {"method": "r²SCAN", "program": "dft", "energy_above_hull_meV_per_atom": 45, "magnetic_order": "none"}, "notes_on_the_results": {"notes": ["Without the coupling, neither edge is a threefold level that lies clear of the other bands, so no split-off energy is given."]}, "run_times": {"this_property": ["r²SCAN+SOC single point with band energies (8 atoms, 54 k-points, with a search for the band edges over many further k-points): 12 s on 16 vCPUs (AMD EPYC)."]}}